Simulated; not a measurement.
{"formula": "Ag6AuSn", "space_group": "P-6m2", "property": "Mössbauer parameters", "of": {"nucleus": "119Sn"}, "method": {"name": "r²SCAN", "program": "dft", "known_error": "In our tests its isomer shifts missed 27 measured ones by 0.12 mm/s on average, and its splittings were typically a quarter off, and too large for tin(II)."}, "notes": ["The parameters are for atoms at rest. Velocities are for the γ ray of 23.87 keV. The splitting has the sign of eQVzz, for the excited level's tabulated quadrupole moment Q of −132 mb (Stone, IAEA, INDC(NDS)-0833, 2021).", "The isomer shift is against CaSnO₃ or SnO₂, from the density at the nucleus by a straight line that is fitted to the measured shifts of 27 sites. How well it ranks similar crystals hasn't been tested.", "Spin–orbit coupling is left out, which can move the gradients at and beside Au and Sn. In our tests it moved some heavy elements' by next to nothing, and Bi's in Bi₂Se₃ by over half."], "caution": "Some of these results are doubtful; see the notes after them.", "structure": {"cell": {"a": 5.877, "c": 4.821}, "sites": [["Ag", "3j", 0.5023, 0.4977, 0], ["Ag", "3k", 0.8329, 0.1671, 0.5], ["Au", "1a", 0, 0, 0], ["Sn", "1d", "1/3", "2/3", 0.5]], "relaxed_in": "r²SCAN", "starting_structure": "a calculated one from the Alexandria database"}, "values": {"sites": {"Sn": {"isomer_shift_mm_per_s": 2.03, "quadrupole_splitting_mm_per_s": -0.02}}}, "ground_state": {"method": "r²SCAN", "program": "dft", "energy_above_hull_meV_per_atom": 20, "magnetic_order": "none"}, "notes_on_the_results": {"notes": ["At Sn, a coarser mesh of k-points changes the quadrupole splitting by 0.02 mm/s.", "So its gradient, in 10²¹ V/m², isn't given as a value: Vzz = +0.197 along c and η = 0.", "By Löwdin's projections, Sn's valence shell holds 1.64 s and 3.32 p electrons, of which the p orbital along the axis of Vzz holds 1.14 electrons, and the two across it 1.09 each on average. These counts move charge from anions to cations, so they compare only between sites with like neighbours, and to about 0.03 electron. In our tests an imbalance of under 0.2 electron followed the gradient poorly. In a few test crystals an s electron was worth about +3.6 mm/s of shift, and a p electron −0.4."]}, "run_times": {"this_property": ["r²SCAN single point with electric field gradients (8 atoms, 3,332 k-points): 19 s on 16 vCPUs (Intel Xeon).", "r²SCAN single point with electric field gradients (8 atoms, 1,573 k-points): 46 s on 4 vCPUs (Intel Xeon).", "r²SCAN single point (8 atoms, 810 k-points): 41 s on 4 vCPUs (Intel Xeon).", "Together these used 11 vCPU-minutes."]}}